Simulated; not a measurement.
{"material": "amorphous SiO₂/largely crystalline HfO₂ with an oxide layer of 50% La and 50% U", "family": "dipole layers between amorphous silica and largely crystalline hafnia", "design": {"dopant": "U", "codopant": "La", "share": 50}, "added_cations_1e14_per_cm2": {"La": 3.63, "U": 3.63}, "method": "Learned potentials made this structure. NEP89 quenched the two films, and PET-MAD relaxed them, and then, with every mass set to 25 u, melted the middle of the stack at 5000 K, held it at 3200 K for 4.5 ps, cooled it to 1400 K in 9 ps and then to 100 K, and relaxed it. r²SCAN at 500 eV (PAW, Γ point, dipole correction) then relaxed it for up to 12 steps, towards 0.12 eV/Å. Atoms tagged 0 stayed where the potentials put them, and those tagged 2 moved as one body. The undoped stacks' and crystalline oxides' values were calculated beforehand in the DFT code, with the same PAW files. A threshold shift is the vacuum step of a blank, which is the same stack with a layer of HfO₂, less this stack's.", "check_against_measurements": "This method missed its check: for six elements, differences between mean shifts were 0.32 V off, where 0.25 was allowed and predicting no change gives 0.44. That supports a large change's direction, and not its size. The other quantities are unchecked. No measured shift was compared for U.", "limits": "There is no silicon channel, gate metal or fixed charge, and the layer was put at the interface by hand. The potentials have no explicit long-range electrostatics. PET-MAD's energies favour large dipoles more than r²SCAN's do, so it probably exaggerates differences between layers. The slab's free faces can set its gap. The melt's height is fixed by an assumed volume for each oxide, which the added thickness mostly repeats.", "note": "This is one small glass. Its step scatters from glass to glass by 0.6 to 1.2 V, depending on the layer, so only the mean of many is a prediction. A state's shares are as the DFT code divides it among the atoms, and another division would give other shares.", "zero_of_the_shifts": "The blank only adds HfO₂ to HfO₂, which should shift nothing, yet its vacuum step lies 0.26 ± 0.05 V from that of the stack with no layer, for an unknown cause. So the zero of these shifts is unsure by about that much, and those from the blank were mostly more negative than the measured ones.", "threshold_shift_of_all_cells_V": {"mean": -0.339, "standard_error": 0.064, "cells": 125, "mean_from_the_stack_with_no_layer": -0.081}, "r2SCAN": {"vacuum_step_hafnia_less_silica_eV": -1.621, "slab_gap_eV": 1.567, "highest_filled_state_shares": {"O": 0.95, "Si": 0.0, "Hf": 0.05, "U": 0.0, "La": 0.0}, "lowest_empty_state_shares": {"O": 0.1, "Si": 0.0, "Hf": 0.0, "U": 0.9, "La": 0.0}, "threshold_shift_V": -0.236, "largest_force_left_eV_per_angstrom": 0.083, "dopants": {"La": {"effective_coordination_number": 5.23, "oxygen_bond_angstrom": 2.444, "share_of_its_oxygens_on_Si": 0.11, "share_of_its_oxygens_on_Hf": 0.72}, "U": {"effective_coordination_number": 4.62, "oxygen_bond_angstrom": 2.002, "share_of_its_oxygens_on_Si": 0.28, "share_of_its_oxygens_on_Hf": 0.39}}, "Si_O_Si_bridges": 42, "oxygens_on_one_Si": 12, "O_O_bonds": 0}, "structure_from_the_learned_potentials": {"cell_angstrom": [10.5, 10.5, 30.0], "elements": "O O Si O Si O O O O O Si Si O O O O O O O Si O O Si O O O O O Si O O O O Si O Si O Si O O Si O O O Si O O O Si O Si Si Si Si Si O O O O O O O O O Si Si Si Si O Si O Si Hf O O O Hf Hf O O O O O O Hf Hf O O O O O O O O O O O O O O O Hf Hf O O Hf Hf O O Hf Hf O O O Hf O O Hf Hf Hf O Hf O O O O O Hf O O Hf Hf O Hf O O O O Hf Hf O O Hf Hf U O La O O O O O O La La O O O O O U O U O O O O La U O", "tags": "00010011011110000011101100110101000001010110010010111111110011111000000011221221212122212111122122222211211112222122112211212112221121111212111211111111111111111111111111", "positions_angstrom": [[3.497, 2.172, 6.209], [4.709, 10.22, 8.536], [0.591, 2.062, 8.571], [7.435, 2.58, 9.165], [2.102, 1.363, 6.219], [1.678, 7.81, 5.111], [2.138, 6.821, 18.848], [5.491, 3.812, 10.506], [9.574, 1.588, 8.227], [8.715, 0.795, 10.562], [6.83, 3.974, 9.638], [9.437, 4.66, 11.059], [5.67, 5.982, 14.437], [1.025, 2.388, 5.554], [9.637, 4.157, 6.302], [4.038, 8.484, 5.763], [7.383, 0.137, 8.178], [5.687, 0.768, 6.369], [5.363, 3.084, 14.946], [4.069, 4.434, 10.952], [10.306, 5.484, 9.925], [10.448, 8.305, 8.844], [4.651, 0.993, 9.538], [7.902, 4.758, 10.551], [1.365, 6.654, 7.492], [8.922, 6.267, 7.923], [8.909, 7.486, 10.62], [2.352, 7.84, 9.768], [2.509, 8.99, 5.869], [9.735, 1.006, 13.114], [2.26, 10.498, 5.344], [3.227, 0.946, 10.24], [4.19, 7.248, 8.14], [8.236, 1.189, 9.046], [9.948, 6.637, 5.576], [6.011, 10.142, 7.51], [7.526, 5.428, 5.882], [3.819, 7.131, 9.694], [5.747, 3.474, 6.284], [7.321, 6.762, 12.409], [4.978, 2.168, 6.824], [6.732, 0.271, 18.716], [9.635, 5.606, 12.4], [4.911, 2.234, 8.467], [9.001, 5.64, 6.431], [1.56, 9.563, 14.374], [5.216, 6.1, 6.244], [1.629, 1.094, 7.768], [2.237, 1.947, 11.019], [0.963, 3.523, 7.931], [6.643, 1.106, 17.256], [9.637, 6.883, 9.275], [5.948, 1.402, 12.27], [5.97, 9.951, 14.744], [8.914, 7.104, 12.211], [4.892, 7.647, 10.796], [3.625, 5.552, 9.897], [1.967, 1.516, 12.512], [6.573, 4.87, 8.337], [2.074, 9.091, 7.422], [9.682, 3.154, 11.547], [5.765, 0.884, 10.715], [0.884, 1.936, 10.129], [4.651, 2.252, 12.662], [8.925, 1.718, 11.917], [6.244, 4.941, 6.73], [4.938, 7.596, 6.772], [1.471, 7.997, 8.417], [6.199, 8.6, 7.044], [1.042, 6.544, 5.893], [1.518, 5.007, 5.609], [0.704, 3.779, 6.329], [9.295, 4.175, 20.549], [4.486, 0.492, 21.154], [6.183, 6.616, 23.074], [9.683, 4.093, 22.884], [5.788, 7.602, 21.085], [7.933, 5.501, 23.366], [7.929, 9.38, 24.819], [8.196, 5.684, 21.296], [6.183, 4.092, 22.882], [3.555, 4.297, 16.345], [2.683, 6.616, 23.075], [7.751, 2.273, 17.224], [4.432, 5.502, 23.366], [0.931, 0.253, 23.351], [7.936, 6.941, 24.886], [5.666, 2.958, 19.489], [9.682, 1.373, 23.066], [4.048, 8.466, 20.309], [8.113, 2.556, 20.695], [7.772, 8.232, 17.005], [8.499, 5.783, 15.669], [4.43, 9.381, 24.823], [4.433, 6.94, 24.889], [10.46, 0.736, 15.916], [6.18, 9.344, 22.87], [4.431, 4.127, 24.835], [9.683, 6.619, 23.064], [4.431, 1.685, 24.88], [9.683, 9.347, 22.868], [6.184, 8.091, 24.456], [0.931, 8.405, 18.431], [8.989, 4.756, 18.721], [2.683, 9.342, 22.869], [7.932, 8.822, 18.898], [1.054, 0.959, 14.188], [7.841, 0.229, 21.251], [6.476, 4.936, 17.06], [0.932, 5.501, 23.364], [9.683, 8.089, 24.451], [0.933, 4.127, 24.836], [0.932, 1.685, 24.882], [6.111, 0.108, 13.274], [2.683, 8.09, 24.457], [2.682, 1.368, 23.064], [1.83, 10.266, 18.922], [2.568, 9.883, 20.693], [9.683, 2.835, 24.464], [6.182, 2.834, 24.462], [9.477, 10.238, 18.972], [9.654, 1.009, 20.493], [7.931, 4.127, 24.838], [2.944, 3.159, 18.728], [2.681, 4.092, 22.881], [4.797, 7.401, 16.547], [4.605, 5.991, 21.302], [4.431, 0.252, 23.35], [0.928, 6.94, 24.886], [6.182, 1.368, 23.068], [6.696, 6.744, 16.059], [8.468, 4.152, 16.997], [7.932, 1.685, 24.884], [9.767, 7.406, 21.053], [0.461, 5.568, 21.124], [2.081, 4.182, 13.832], [4.35, 5.467, 18.729], [0.931, 9.38, 24.822], [4.074, 7.439, 18.427], [7.932, 0.255, 23.351], [2.366, 1.95, 15.347], [6.549, 8.436, 14.563], [6.286, 1.384, 20.568], [2.682, 2.834, 24.46], [3.738, 3.48, 14.276], [0.997, 8.406, 20.681], [1.15, 2.029, 17.46], [0.268, 8.086, 16.569], [5.134, 1.677, 17.181], [0.071, 2.644, 19.756], [9.531, 7.956, 13.391], [7.4, 2.141, 12.353], [2.824, 3.441, 10.946], [0.21, 5.658, 14.885], [2.626, 4.923, 20.297], [7.842, 8.175, 20.88], [6.105, 7.671, 19.101], [4.319, 5.097, 12.409], [9.588, 7.57, 19.063], [10.35, 3.844, 16.306], [3.047, 8.419, 15.343], [0.925, 0.472, 21.328], [4.747, 3.67, 17.793], [6.9, 0.162, 15.912], [3.781, 7.915, 13.342], [2.834, 8.735, 17.351], [2.268, 6.694, 15.219], [9.316, 9.303, 15.354], [5.402, 7.025, 12.785], [4.417, 9.964, 15.215]]}, "structure_after_r2SCAN": {"cell_angstrom": [10.5, 10.5, 30.0], "elements": "O O Si O Si O O O O O Si Si O O O O O O O Si O O Si O O O O O Si O O O O Si O Si O Si O O Si O O O Si O O O Si O Si Si Si Si Si O O O O O O O O O Si Si Si Si O Si O Si Hf O O O Hf Hf O O O O O O Hf Hf O O O O O O O O O O O O O O O Hf Hf O O Hf Hf O O Hf Hf O O O Hf O O Hf Hf Hf O Hf O O O O O Hf O O Hf Hf O Hf O O O O Hf Hf O O Hf Hf U O La O O O O O O La La O O O O O U O U O O O O La U O", "tags": "00010011011110000011101100110101000001010110010010111111110011111000000011221221212122212111122122222211211112222122112211212112221121111212111211111111111111111111111111", "positions_angstrom": [[3.497, 2.172, 6.209], [4.709, 10.22, 8.536], [0.591, 2.062, 8.571], [7.431, 2.586, 9.174], [2.102, 1.363, 6.219], [1.678, 7.81, 5.111], [1.384, 7.178, 18.749], [5.442, 3.823, 10.501], [9.574, 1.588, 8.227], [8.646, 0.828, 10.585], [6.79, 3.971, 9.635], [9.346, 4.742, 11.082], [5.201, 6.21, 14.46], [1.025, 2.388, 5.554], [9.637, 4.157, 6.302], [4.038, 8.484, 5.763], [7.383, 0.137, 8.178], [5.687, 0.768, 6.369], [4.812, 3.305, 15.008], [4.009, 4.436, 10.916], [10.263, 5.575, 10.002], [10.448, 8.305, 8.844], [4.594, 1.002, 9.529], [7.833, 4.798, 10.538], [1.365, 6.654, 7.492], [8.922, 6.267, 7.923], [8.737, 7.538, 10.563], [2.326, 7.833, 9.773], [2.509, 8.99, 5.869], [9.454, 1.116, 13.119], [2.26, 10.498, 5.344], [3.174, 0.968, 10.262], [4.19, 7.248, 8.14], [8.236, 1.189, 9.046], [9.948, 6.637, 5.576], [6.011, 10.142, 7.51], [7.526, 5.428, 5.882], [3.77, 7.111, 9.663], [5.747, 3.474, 6.284], [7.017, 6.857, 12.367], [4.978, 2.168, 6.824], [5.922, 0.62, 18.686], [9.369, 5.711, 12.424], [4.911, 2.234, 8.467], [9.001, 5.64, 6.431], [1.098, 9.679, 14.278], [5.216, 6.1, 6.244], [1.629, 1.094, 7.768], [2.173, 1.974, 11.036], [0.963, 3.523, 7.931], [5.832, 1.428, 17.225], [9.582, 6.927, 9.278], [5.784, 1.611, 12.227], [5.457, 10.222, 14.675], [8.61, 7.179, 12.155], [4.8, 7.689, 10.784], [3.613, 5.535, 9.823], [1.84, 1.633, 12.558], [6.573, 4.87, 8.337], [2.074, 9.091, 7.422], [9.613, 3.228, 11.548], [5.679, 0.945, 10.728], [0.828, 1.928, 10.138], [4.494, 2.46, 12.614], [8.754, 1.846, 11.871], [6.244, 4.941, 6.73], [4.938, 7.596, 6.772], [1.471, 7.997, 8.417], [6.199, 8.6, 7.044], [1.042, 6.544, 5.893], [1.518, 5.007, 5.609], [0.704, 3.779, 6.329], [8.475, 4.586, 20.456], [3.643, 0.904, 21.055], [5.345, 7.012, 22.958], [8.845, 4.489, 22.768], [5.037, 7.942, 20.963], [7.094, 5.896, 23.25], [7.09, 9.776, 24.703], [7.33, 6.082, 21.174], [5.344, 4.487, 22.766], [2.967, 4.655, 16.157], [1.844, 7.011, 22.959], [6.9, 2.635, 17.201], [3.594, 5.897, 23.25], [0.093, 0.649, 23.235], [7.097, 7.337, 24.77], [4.83, 3.366, 19.438], [8.843, 1.768, 22.95], [3.31, 8.855, 20.178], [7.284, 2.978, 20.597], [7.147, 8.612, 16.95], [7.85, 6.077, 15.643], [3.592, 9.777, 24.707], [3.594, 7.336, 24.773], [10.031, 0.859, 15.827], [5.341, 9.74, 22.754], [3.592, 4.523, 24.719], [8.844, 7.014, 22.948], [3.592, 2.081, 24.764], [8.844, 9.743, 22.752], [5.345, 8.486, 24.34], [0.197, 8.713, 18.277], [8.254, 5.173, 18.62], [1.844, 9.737, 22.753], [7.172, 9.259, 18.828], [0.718, 1.109, 14.152], [7.018, 0.641, 21.154], [5.812, 5.31, 17.103], [0.093, 5.897, 23.248], [8.844, 8.484, 24.335], [0.095, 4.523, 24.72], [0.093, 2.08, 24.766], [5.944, 0.368, 13.289], [1.844, 8.486, 24.34], [1.843, 1.764, 22.948], [1.079, 10.572, 18.773], [1.775, 10.237, 20.585], [8.844, 3.23, 24.348], [5.344, 3.23, 24.346], [8.672, 10.706, 18.895], [8.843, 1.443, 20.431], [7.092, 4.523, 24.722], [2.172, 3.553, 18.555], [1.842, 4.487, 22.764], [4.171, 7.752, 16.46], [3.773, 6.375, 21.17], [3.592, 0.648, 23.234], [0.089, 7.336, 24.77], [5.343, 1.764, 22.952], [6.126, 7.072, 16.137], [7.763, 4.446, 16.939], [7.093, 2.081, 24.768], [9.004, 7.826, 20.955], [-0.357, 5.968, 21.021], [1.676, 4.428, 13.631], [3.569, 5.82, 18.585], [0.092, 9.776, 24.706], [3.332, 7.798, 18.341], [7.094, 0.65, 23.234], [1.834, 2.27, 15.31], [6.009, 8.681, 14.526], [5.462, 1.787, 20.512], [1.844, 3.23, 24.344], [3.261, 3.67, 14.159], [0.249, 8.769, 20.569], [0.461, 2.258, 17.436], [-0.465, 8.215, 16.435], [4.305, 1.948, 17.167], [-0.717, 3.059, 19.698], [9.132, 8.059, 13.371], [7.248, 2.34, 12.263], [2.736, 3.476, 10.906], [-0.381, 5.956, 14.955], [1.823, 5.253, 20.175], [7.065, 8.589, 20.782], [5.364, 8.009, 18.97], [4.154, 5.199, 12.349], [8.84, 8.013, 18.977], [9.645, 4.08, 16.285], [2.61, 8.618, 15.176], [0.121, 0.844, 21.198], [4.04, 4.023, 17.677], [6.203, 0.444, 15.946], [3.382, 7.994, 13.204], [2.13, 9.018, 17.153], [1.73, 6.949, 15.159], [8.73, 9.562, 15.19], [5.087, 7.158, 12.776], [3.856, 10.273, 14.915]]}, "run_times": ["melt and quench of 2 cells with the learned potential PET-MAD, 64 runs (170 atoms): 2,102 to 7,234 s each on 4 vCPUs (AMD EPYC, Intel Xeon).", "r²SCAN relaxation, 128 runs (170 atoms): 391 to 4,549 s each on 16 vCPUs (AMD EPYC, Intel Xeon).", "HSE06 single point, 4 runs (170 atoms): 601 to 2,364 s each on 16 vCPUs (AMD EPYC, Intel Xeon)."]}